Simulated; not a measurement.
{"formula": "Bi2CoTiO6", "space_group": "R3", "property": "band gap", "method": {"name": "HSE06, without phonons or spin–orbit coupling, but for the values that name the coupling", "program": "dft", "known_error": "In our tests on 44 magnetic insulators of 3d metals, HSE06 missed the measured gap, mostly an edge of absorption, by 0.7 eV on average, and was usually too wide."}, "notes": ["Whether the gap is direct is judged in the zone of the magnetic cell, which is twice as large as the crystal's primitive cell and folds its bands.", "Excitations within a partly filled d shell can absorb light far below this gap.", "That is with the moments along c, and is only an estimate, since a magnet's band edges may be other states in the two methods.", "The remaining notes are on the crystal's structure and ground state.", "r²SCAN+U can choose the wrong magnetic order, or give one to a crystal that really has none."], "values": {"band_gap_eV": 3.47, "gap_type": "indirect", "least_direct_gap_eV": 3.65, "band_gap_with_spin_orbit_eV": 3.15, "sizes_of_the_largest_moments_within_atomic_spheres_μB": {"Co": 2.6}}, "structure": {"cell": {"a": 5.615, "c": 13.967}, "sites": [["Bi", "3a", 0, 0, 0], ["Bi", "3a", 0, 0, 0.4952], ["Co", "3a", 0, 0, 0.7211], ["Ti", "3a", 0, 0, 0.2188], ["O", "9b", 0.1006, 0.7342, 0.7835], ["O", "9b", 0.1029, 0.337, 0.2808]], "relaxed_in": "r²SCAN+U (U = 2.3 eV on Co and 1.4 eV on Ti)", "starting_structure": "a calculated one from the Alexandria database"}, "ground_state": {"method": "r²SCAN+U", "program": "dft", "energy_above_hull_meV_per_atom": 22, "band_gap_eV": 2.77, "band_gap_with_spin_orbit_eV": 2.45, "magnetic_order": "antiferromagnetic"}, "notes_on_the_results": {"notes": ["The gap with spin–orbit coupling is HSE06's, less the 0.32 eV that the coupling takes from the gap in r²SCAN+U on this structure."]}, "run_times": {"this_property": ["HSE06 single point with band energies (20 atoms, 32 k-points, bands at 2 k-points, spin-polarised): 2.2 min on 16 vCPUs (AMD EPYC)."]}}